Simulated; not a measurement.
{"formula": "InP", "crystal": "InP", "space_group": "F-43m", "property": "how much a point defect lowers the lattice thermal conductivity", "of": {"defect": "Ta on In's site", "site": "4a (0, 0, 0)", "charge": 0, "unpaired_electrons": 2, "guest's_distance_from_that_site_in_r²SCAN_Å": 0.0, "masses_amu": {"Ta": 180.9, "In": 114.8}, "1e20_per_cm3_as_percent_of_the_atoms": 0.26}, "series": ["Defects on In's site in InP, at a charge of 0, as scatterers of heat", "Ta on In's site in InP, at each charge, as a scatterer of heat", "Ta on In's site in different crystals, at a charge of 0, as a scatterer of heat"], "method": {"programs": "VASP 6.6.1 for the forces, phono3py 4.13 for three-phonon scattering and the Boltzmann equation, FourPhonon 1.3 for four-phonon scattering, and our own scripts for the sum over the three lowest branches, isotope scattering (by Tamura's formula), relaxations, force constants and T-matrix", "steps": ["The defect's spin and starting structure were taken from a separate search of ours in VASP, among several structures. By that search's energies in r²SCAN+rVV10, set against HSE06's band edges, this is its stable charge for Fermi levels from 0.92 to 1.42 eV above the valence-band top, in a gap of 1.42 eV.", "It was relaxed in r²SCAN in supercells of 64 and 216 sites, and from r²SCAN's structure in HSE06 and in PBEsol in 64, each at that method's own lattice constants, with its spin held. Since one k-point can distort a defect in the small supercell, r²SCAN relaxed it there with 4 symmetric ones, and the force that one alone then leaves was taken out of the other two methods' relaxations. Its distances and stretching constants are given for the large supercell in r²SCAN, and for the small one in the other two. ", "In each of those, force constants were calculated for the guest and its first neighbours, and for any far-moved or spin-bearing atoms and their neighbours, by moves of ±0.02 Å, with symmetry used for equivalent atoms. In r²SCAN's small supercell that was done for the nearest 17 atoms, out to about the second neighbours, and every method takes the outer ones' part from there. HSE06 and PBEsol take the change from the small supercell to the large one from r²SCAN. Further out, to about 12 Å, the change in the force constants comes from the defect's strain and the pure crystal's third-order constants.", "Each phonon's rate of scattering is the T-matrix's, which holds to all orders for one defect in an endless crystal (after Mingo and others, 2010). It's averaged over the defect's orientations, multiplied by the concentration, and added to the phonon's other rates. A rate that is given for a frequency is a weighted mean over the phonons within about 12% of it, each scaled to it as the fourth power (or within about 20% and as the square, for the pure crystal's). So near a sharp resonance it can be far from the rate at that very frequency. Mass and bonds interfere, so their separate parts don't add up to the whole. A resonance here is a frequency at which one scattering channel's phase shift rises through an odd multiple of π/2, where that channel scatters as strongly as it can. It may be sharp or very broad, and is counted only if the shift goes on by at least 0.1π before it falls back. The shifts are found with the crystal's spectrum smoothed over about 0.2% of its highest frequency, so a resonance that needs a sharper feature of that spectrum, such as a flat band's edge, isn't counted. In 200 tests on coarser grids of frequencies and wavevectors, 96% gave the same result within 3%. In the others the lowest resonance moved by up to 60%, or was found on only one grid.", "The pure crystal was relaxed in each method, at 0 K and with no thermal expansion. HSE06's was relaxed in r²SCAN with the hybrid's change in the forces and stress added, as found in a supercell of 64 atoms.", "Its harmonic force constants come from moving each atom by ±0.02 Å, in r²SCAN in a supercell of 216 atoms. HSE06's and PBEsol's are those, plus the method's own difference from r²SCAN in 64 atoms. Each supercell has one k-point, away from Γ, and a cutoff of 420 eV. The host's In has its d shell in the PAW core. The dipoles' long-range part has VASP's Born charges in PBEsol, and the electronic permittivity in r²SCAN from our DFT code. It's multiplied by 1.01 in HSE06 and 0.87 in PBEsol, as fitted to their distant force constants.", "Its third- and fourth-order constants were fitted to the forces in small, randomly shaken supercells, in r²SCAN and in PBEsol. HSE06 has no fit of its own. It takes r²SCAN's, with the third order multiplied by 1.04, the ratio of the two methods' cubic forces in one shaken supercell.", "The conductivity is the lattice's alone, with three-phonon, four-phonon and natural isotope scattering, and is a mean over directions unless one is named. Relaxation times were summed over a mesh of 29,791 wavevectors, except in the three lowest branches, which our own script summed over 6,000 distinct ones that crowd towards Γ. There the three- and four-phonon rates are interpolated, with the three-phonon ones near Γ calculated on meshes two and four times as fine. For longer waves than were calculated, both are taken to fall as the square of the frequency. What the full solution of the Boltzmann equation adds to the relaxation times' result was taken from a mesh of 9,261 wavevectors, and the tunnelling between branches was added."], "known_error": "This method missed our pass mark against measurements at 300 K. For 11 impurities that give few free carriers, r²SCAN's added thermal resistivity is typically off by a factor of 1.6, either way, where the mark was 1.5. The worst three are off by 2.5 to 3, and the conductivity itself typically by 22%. Of 21 pairs of their samples that differ clearly, 15 are in the right order. A twelfth impurity gave no result. The change in the force constants is cut off beyond the nearest atoms, in every method alike. Against r²SCAN's own forces for a frozen sound wave, on ten dopants, that put the bonds' part of the scattering off by about 10% in the middle of the acoustic band, and by a typical factor of 1.5 (2.7 at worst) at the lowest frequencies tested, either way. Against published calculations of 12 defects, r²SCAN's added resistivity is within 40% for nine. For three shallow dopants it's about two to four times smaller than theirs, which we haven't explained."}, "results": {"r²SCAN": {"mean_conductivity_at_300_K_W_per_m_K": {"pure": 63.4, "1e17 per cm³": 63.4, "1e18 per cm³": 63.0, "1e19 per cm³": 59.3, "1e20 per cm³": 41.2, "1e21 per cm³": 17.6}, "defects_per_cm3_that_lower_it_by": {"a tenth": 1.6e+19, "half": 2.3e+20}, "with_1e20_defects_per_cm3": {"fall_at_300_K_percent": 35, "added_thermal_resistivity_at_300_K_m_K_per_kW": 8.5, "conductivity_at_300_K_with_part_of_the_scattering_W_per_m_K": {"the change of mass alone": 34.9, "the change of the bonds alone": 41.7}, "other_conductivities_W_per_m_K": {"at 200 K": {"pure": 114, "with_defects": 60.0}, "at 400 K": {"pure": 41.8, "with_defects": 30.8}, "at 600 K": {"pure": 23.1, "with_defects": 19.4}, "with boundaries that limit free paths to 20 nm, at 300 K": {"pure": 5.05, "with_defects": 4.54}, "with boundaries that limit free paths to 100 nm, at 300 K": {"pure": 14.2, "with_defects": 11.6}, "with boundaries that limit free paths to 1000 nm, at 300 K": {"pure": 36.9, "with_defects": 26.1}}, "below_which_half_of_the_heat_is_carried_by_relaxation_times_at_300_K": {"frequency_THz": {"pure": 1.5}, "free_path_nm": {"pure": 620}}, "mean_scattering_rates_of_phonons_at_300_K_per_ns": {"0.5 THz": {"by_the_defects": 0.029, "by_their_mass_alone": 0.019, "by_their_bonds_alone": 0.014, "in_the_pure_crystal": 1.2}, "1 THz": {"by_the_defects": 0.51, "by_their_mass_alone": 0.55, "by_their_bonds_alone": 0.32, "in_the_pure_crystal": 5.0}, "1.5 THz": {"by_the_defects": 3.7, "by_their_mass_alone": 13, "by_their_bonds_alone": 3.9, "in_the_pure_crystal": 5.9}, "2 THz": {"by_the_defects": 17, "by_their_mass_alone": 20, "by_their_bonds_alone": 25, "in_the_pure_crystal": 20}}}, "lowest_resonance": "none up to 3.2 THz, below which over 90% of the pure crystal's heat is carried", "the_guest's_neighbours": [{"to": "4 P", "distance_Å": 2.45, "stretching_constant_eV_per_Å2": 8.3}], "In's_neighbours_in_the_pure_crystal": [{"to": "4 P", "distance_Å": 2.58, "stretching_constant_eV_per_Å2": 5.6}], "principal_stiffnesses_against_moving_that_atom_alone_eV_per_Å2": {"Ta": [15.6, 15.6, 15.6], "In in the pure crystal": [9.1, 9.1, 9.1]}}, "HSE06": {"mean_conductivity_at_300_K_W_per_m_K": {"pure": 70.2, "1e17 per cm³": 70.1, "1e18 per cm³": 69.6, "1e19 per cm³": 65.3, "1e20 per cm³": 44.8, "1e21 per cm³": 18.8}, "defects_per_cm3_that_lower_it_by": {"a tenth": 1.5e+19, "half": 2.1e+20}, "with_1e20_defects_per_cm3": {"fall_at_300_K_percent": 36, "added_thermal_resistivity_at_300_K_m_K_per_kW": 8.1, "conductivity_at_300_K_with_part_of_the_scattering_W_per_m_K": {"the change of mass alone": 38.1, "the change of the bonds alone": 46.7}, "other_conductivities_W_per_m_K": {"at 200 K": {"pure": 124, "with_defects": 64.6}, "at 400 K": {"pure": 46.4, "with_defects": 33.6}, "at 600 K": {"pure": 26.5, "with_defects": 21.8}, "with boundaries that limit free paths to 20 nm, at 300 K": {"pure": 5.17, "with_defects": 4.67}, "with boundaries that limit free paths to 100 nm, at 300 K": {"pure": 14.8, "with_defects": 12.1}, "with boundaries that limit free paths to 1000 nm, at 300 K": {"pure": 39.8, "with_defects": 27.9}}, "below_which_half_of_the_heat_is_carried_by_relaxation_times_at_300_K": {"frequency_THz": {"pure": 1.6}, "free_path_nm": {"pure": 690}}, "mean_scattering_rates_of_phonons_at_300_K_per_ns": {"0.5 THz": {"by_the_defects": 0.027, "by_their_mass_alone": 0.016, "by_their_bonds_alone": 0.013, "in_the_pure_crystal": 1.1}, "1 THz": {"by_the_defects": 0.49, "by_their_mass_alone": 0.45, "by_their_bonds_alone": 0.29, "in_the_pure_crystal": 4.9}, "1.5 THz": {"by_the_defects": 3.2, "by_their_mass_alone": 8.9, "by_their_bonds_alone": 2.8, "in_the_pure_crystal": 4.6}, "2 THz": {"by_the_defects": 13, "by_their_mass_alone": 24, "by_their_bonds_alone": 19, "in_the_pure_crystal": 17}}}, "lowest_resonance": "none up to 3.5 THz, below which over 90% of the pure crystal's heat is carried", "the_guest's_neighbours": [{"to": "4 P", "distance_Å": 2.46, "stretching_constant_eV_per_Å2": 8.3}], "In's_neighbours_in_the_pure_crystal": [{"to": "4 P", "distance_Å": 2.56, "stretching_constant_eV_per_Å2": 5.8}], "principal_stiffnesses_against_moving_that_atom_alone_eV_per_Å2": {"Ta": [15.4, 15.4, 15.4], "In in the pure crystal": [9.4, 9.4, 9.4]}}, "PBEsol": {"mean_conductivity_at_300_K_W_per_m_K": {"pure": 52.4, "1e17 per cm³": 52.4, "1e18 per cm³": 51.8, "1e19 per cm³": 47.4, "1e20 per cm³": 30.6, "1e21 per cm³": 13.8}, "defects_per_cm3_that_lower_it_by": {"a tenth": 1e+19, "half": 1.6e+20}, "with_1e20_defects_per_cm3": {"fall_at_300_K_percent": 42, "added_thermal_resistivity_at_300_K_m_K_per_kW": 14, "conductivity_at_300_K_with_part_of_the_scattering_W_per_m_K": {"the change of mass alone": 30.4, "the change of the bonds alone": 31.6}, "other_conductivities_W_per_m_K": {"at 200 K": {"pure": 97.6, "with_defects": 44.5}, "at 400 K": {"pure": 34.2, "with_defects": 23.1}, "at 600 K": {"pure": 18.5, "with_defects": 14.7}, "with boundaries that limit free paths to 20 nm, at 300 K": {"pure": 4.65, "with_defects": 3.96}, "with boundaries that limit free paths to 100 nm, at 300 K": {"pure": 12.4, "with_defects": 9.16}, "with boundaries that limit free paths to 1000 nm, at 300 K": {"pure": 30.6, "with_defects": 19.0}}, "below_which_half_of_the_heat_is_carried_by_relaxation_times_at_300_K": {"frequency_THz": {"pure": 1.4}, "free_path_nm": {"pure": 630}}, "mean_scattering_rates_of_phonons_at_300_K_per_ns": {"0.5 THz": {"by_the_defects": 0.041, "by_their_mass_alone": 0.022, "by_their_bonds_alone": 0.023, "in_the_pure_crystal": 1.5}, "1 THz": {"by_the_defects": 0.96, "by_their_mass_alone": 0.73, "by_their_bonds_alone": 0.71, "in_the_pure_crystal": 4.5}, "1.5 THz": {"by_the_defects": 14, "by_their_mass_alone": 19, "by_their_bonds_alone": 14, "in_the_pure_crystal": 9.6}, "2 THz": {"by_the_defects": 27, "by_their_mass_alone": 13, "by_their_bonds_alone": 41, "in_the_pure_crystal": 27}}}, "lowest_resonance": "none up to 2.9 THz, below which over 90% of the pure crystal's heat is carried", "the_guest's_neighbours": [{"to": "4 P", "distance_Å": 2.43, "stretching_constant_eV_per_Å2": 8.9}], "In's_neighbours_in_the_pure_crystal": [{"to": "4 P", "distance_Å": 2.57, "stretching_constant_eV_per_Å2": 5.6}], "principal_stiffnesses_against_moving_that_atom_alone_eV_per_Å2": {"Ta": [16.2, 16.2, 16.2], "In in the pure crystal": [8.9, 8.9, 8.9]}}}, "agreement": "At 300 K, 1e20 of these defects per cm³ lower the mean conductivity by 35% in r²SCAN, 36% in HSE06 and 42% in PBEsol. So the methods roughly agree on the added resistivity, whose largest value is 1.69 times the smallest. Beside that of the In that it replaces, the guest's mean stiffness is 71% higher in r²SCAN, 64% higher in HSE06 and 82% higher in PBEsol. In r²SCAN and HSE06 the change of mass alone scatters more than that of the bonds; in PBEsol the changes of mass and of the bonds scatter about equally. None of them has a resonance in the range that was searched.", "structure": {"host": {"cell_in_Å": {"r²SCAN": {"a": 5.947}, "HSE06": {"a": 5.922}, "PBEsol": {"a": 5.932}}, "sites_in_r²SCAN": [["In", "4a", 0.0, 0.0, 0.0], ["P", "4c", 0.25, 0.25, 0.25]], "starting_structure": "a measured one from the Crystallography Open Database"}, "the_guest's_place_in_r²SCAN_as_fractions_of_the_cell": [0.0, 0.0, 0.0], "nearby_atoms_in_r²SCAN_in_Å_from_the_guest_with_x_along_a_and_y_in_the_plane_of_a_and_b": [["Ta", 0.0, 0.0, 0.0], ["P", 1.41, 1.41, 1.42], ["P", -1.42, -1.42, 1.42], ["P", -1.42, 1.41, -1.41], ["P", 1.41, -1.42, -1.41], ["In", 2.96, 2.96, 0.0], ["In", -2.96, 0.0, -2.96], ["In", 0.0, 2.96, -2.96], ["In", 2.96, 0.0, 2.96], ["In", 2.96, -2.96, 0.0], ["In", 0.0, -2.96, -2.96], ["In", 2.96, 0.0, -2.96], ["In", -2.96, 2.96, 0.0], ["In", 0.0, 2.96, 2.96], ["In", -2.96, -2.96, 0.0], ["In", 0.0, -2.96, 2.96], ["In", -2.96, 0.0, 2.96]]}, "notes": {"on all the methods": ["These values are for this defect alone, spread at random, with no clusters or precipitates. The higher concentrations may be far more than the crystal can dissolve.", "Scattering by the defect's spin, or by its hopping between equivalent distortions, is left out.", "Spin–orbit coupling is left out.", "In r²SCAN, the added resistivity at 1e20 per cm³ changes by 1.3% without the finest mesh of wavevectors, by relaxation times, and by 3.3% if the second neighbours' own force constants come from the strain alone.", "In the small supercell, one k-point leaves a force of up to 0.10 eV/Å in r²SCAN on the structure that was relaxed with several. So the defect feels its periodic images strongly there, and the other methods' differences from r²SCAN are less sure.", "The pure crystal's own force constants and scattering rates were calculated once beforehand, in 161 core-hours, which the runs below leave out."]}, "run_times": ["r²SCAN relaxation in VASP, 2 runs (64 to 216 atoms): 493 to 1,493 s each on 32 vCPUs (Intel Xeon).", "r²SCAN relaxation in VASP (64 atoms): 80 s on 16 vCPUs (Intel Xeon).", "r²SCAN force constants in VASP (64 atoms): 926 s on 16 vCPUs (AMD EPYC).", "the change in the force constants, and the supercell's stability, 4 runs: 1 to 2 s each on 4 vCPUs (AMD EPYC, Intel Xeon).", "r²SCAN force constants in VASP, 2 runs (216 atoms): 1,972 to 2,150 s each on 32 vCPUs (AMD EPYC, Intel Xeon).", "the T-matrix, and the Boltzmann equation in phono3py, 3 runs: 270 to 365 s each on 16 vCPUs (Intel Xeon).", "the scattering's phase shifts, for any resonances, 3 runs: 63 to 73 s each on 16 vCPUs (AMD EPYC).", "HSE06 relaxation in VASP (64 atoms): 437 s on 32 vCPUs (Intel Xeon).", "HSE06 single point, with the orbitals' phases, in VASP (64 atoms): 1,086 s on 32 vCPUs (Intel Xeon).", "HSE06 force constants in VASP (64 atoms): 1,474 s on 32 vCPUs (AMD EPYC).", "PBEsol relaxation in VASP (64 atoms): 501 s on 16 vCPUs (AMD EPYC).", "PBEsol force constants in VASP (64 atoms): 461 s on 16 vCPUs (AMD EPYC)."]}